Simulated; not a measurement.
{"formula": "Ag2S", "space_group": "Cmcm", "property": "orbital make-up of the electronic states", "method": {"name": "r²SCAN, with Löwdin's projections of the states", "program": "our DFT code", "known_error": "In our tests on 61 crystals, our DFT code and VASP agreed within 0.05 eV on a centre and 1 point on a share nine times in ten, but another choice of orbitals often changes a share by 10 to 60% of itself, and typically moves a centre by 0.1 eV, or by 0.3 for an early metal's d and 0.7 for a metal's p."}, "notes": ["Our DFT code projects the states on free atoms' orbitals, made orthogonal by Löwdin's method, and our own script averages over energy, so counts and shares are approximate.", "A shell's centre is the mean energy of the middle 80% of its filled states, over all its element's atoms, and its marks are the means around their 10% and 90% points. Its count includes its share of the bonds, so a formally empty shell has one too.", "Energies are from the valence-band top, and states are counted down to −12 eV, or −17 for S 3p. A shell may have gaps between its marks, so its centre is a mean and needn't be a level. Weight in a distant band can pull a mark far out, and the centre too.", "The shares of the highest filled and the lowest empty state are means over any states that are degenerate with them. Those within 0.3 eV can differ, since a flatter band nearby can outweigh that state.", "The remaining notes are on the crystal's structure and ground state.", "r²SCAN puts Cu's and Ag's filled d levels too high, so such a compound's gap is typically 0.6 to 1.1 eV too narrow, and can close."], "caution": "Some of these results are doubtful; see the notes after them.", "structure": {"cell": {"a": 4.76, "b": 6.963, "c": 7.378}, "sites": [["Ag", "4a", 0, 0, 0], ["Ag", "4c", 0, 0.387, 0.25], ["S", "4c", 0, 0.775, 0.25]], "relaxed_in": "r²SCAN", "starting_structure": "a calculated one from the Materials Project"}, "values": {"filled_shells": {"Ag 4d": {"electrons_per_atom": 9.8, "centre_eV": -3.54, "lower_mark_eV": -4.9, "upper_mark_eV": -2.1}, "S 3p": {"electrons_per_atom": 4.9, "centre_eV": -3.08, "lower_mark_eV": -5.6, "upper_mark_eV": -0.5}}, "shares_within_0.3_eV_of_the_valence_band_top_percent": {"S 3p": 56, "Ag 4d": 35, "the rest": 9}, "shares_within_0.3_eV_of_the_conduction_band_bottom_percent": {"S 3p": 16, "Ag 4d": 13, "the rest": 71}, "shares_of_the_highest_filled_state_percent": {"S 3p": 57, "Ag 4d": 37, "the rest": 6}, "shares_of_the_lowest_empty_state_percent": {"Ag 4d": 9, "S 3p": 8, "the rest": 83}}, "ground_state": {"method": "r²SCAN", "program": "our DFT code", "energy_above_hull_meV_per_atom": 0, "magnetic_order": "none"}, "notes_on_the_results": {"notes": ["The rest of the states lies in shells that aren't named, such as most elements' outer s, or in no orbital, as between the atoms. At the conduction-band bottom it is so large that the named shells are a poor description. Most metals' empty p shells aren't projected on, so their neighbours' counts and shares take in part of that weight.", "The remaining notes are on the crystal's structure and ground state.", "The crystal's relaxation began in space group C2/m with 6 atoms in the primitive cell, and ended within 0.03 Å of the higher symmetry of space group Cmcm.", "Only estimates put some other structures of this formula higher, so one may still be lower. They rest partly on a stored DFT result in our DFT code's r²SCAN+rVV10, shifted by a fit to the scale of our DFT code's r²SCAN, and partly on a structure that a learned potential relaxed, and DFT didn't."]}, "run_times": {"this_property": ["Our DFT code, r²SCAN single point with density of states (6 atoms, 196 k-points, 1,568-point k-mesh for the density of states): 12 s on 16 vCPUs (AMD EPYC)."]}}